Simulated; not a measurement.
{"series": "Al in place of Ni at the interfaces of NiSi2 (fluorite)", "what_changes": "the other material or the faces that meet", "about": "These values are gathered from the members' own records, and the series may have further members that aren't given here. A pair of members is compared in the methods that have both. The methods disagree on it if two put it in opposite orders, each by more than any stated margin, and it's otherwise too close to tell if one is within that margin. Signs are counted likewise. A percentage is null where the mean size is within the margin. Agreement between methods doesn't show that they're right.", "quantities": [{"quantity": "segregation energy, in eV: the guest's lowest form at the interface less its lowest in the bulk, so negative where it's bound", "methods_and_checks": ["r²SCAN relaxations, from a learned potential's search, with the other methods as single points on those structures, scaled to their own lattices. They're at 0 K, with one guest in a small periodic cell. A guest is kept to its named sort of site, in the bulk too, though it may prefer another. In our tests on 6 cases at interfaces, twice the area moved the lowest segregation energy by 0.04 eV on average (8% of the mean size, and at most 0.11 eV), and the change in the work of separation by 0.07 eV on average (8% of the mean size, and at most 0.18 eV). Harder searches on other potentials found a form over 0.05 eV lower, in the bulk or at the interface, in none of 20 random cases, and on the faces in 4 of 20. None of those tests had a compound wire or SiO2. Too few measurements could be compared to pass or fail our segregation energies at interfaces. Against the only one, a loosely measured enthalpy at Al's interface with Al₂O₃, r²SCAN bound the guest too weakly, by 57% of the measured size."], "members": [{"member": "coincidence interface of Si-terminated NiSi2(111) with N-terminated TiN(111)", "note": "The clean interface already has Si on a site of the crystal's Ni (1.7 Å from the plane) and Ni on a site of the crystal's Si (4.1 Å from the plane). Sites here are named by their atoms in the clean cell. So a guest or vacancy in such an atom's place is really on the other sublattice, and its binding includes that antisite's removal, while the other element in its place restores the crystal's order.", "r²SCAN": -1.82, "PBEsol": -1.97, "RPBE": -1.47}, {"member": "coincidence interface of Si-terminated NiSi2(111) with Ti-terminated TiN(111)", "r²SCAN": -1.07, "PBEsol": -1.15, "RPBE": -0.95}, {"member": "coincidence interface of Si-terminated NiSi2(111) with Ta-terminated WC-type TaN(0001)", "r²SCAN": -1.24, "PBEsol": -1.3, "RPBE": -1.14}, {"member": "coincidence interface of Si-terminated NiSi2(111) with O-terminated α-quartz SiO2(0001)", "note": "The clean interface already has Ni on a site of the crystal's Si (4.9 Å from the plane). Sites here are named by their atoms in the clean cell. So a guest or vacancy in such an atom's place is really on the other sublattice, and its binding includes that antisite's removal, while the other element in its place restores the crystal's order.", "r²SCAN": -1.64, "PBEsol": -1.5, "RPBE": -1.22}], "agreement": {"margin": 0.05, "all methods": {"on_each_member's_sign": {"agree": 4, "disagree": 0}, "on_each_pair's_order": {"agree": 6, "disagree": 0}}, "PBEsol against r²SCAN": {"on_each_member's_sign": {"agree": 4, "disagree": 0}, "on_each_pair's_order": {"agree": 6, "disagree": 0}, "mean_difference": -0.0375, "mean_absolute_difference_as_percent_of_the_mean_size": 7.5, "mean_absolute_difference_in_changes_between_members_as_percent_of_their_mean_size": 33.6}, "RPBE against r²SCAN": {"on_each_member's_sign": {"agree": 4, "disagree": 0}, "on_each_pair's_order": {"agree": 6, "disagree": 0}, "mean_difference": 0.248, "mean_absolute_difference_as_percent_of_the_mean_size": 17.2, "mean_absolute_difference_in_changes_between_members_as_percent_of_their_mean_size": 44.9}}}, {"quantity": "change in the ideal work of separation, in eV for each guest, when the interface is parted into two free faces, with the guest on the face of the wire", "methods_and_checks": ["r²SCAN relaxations, from a learned potential's search, with the other methods as single points on those structures, scaled to their own lattices. They're at 0 K, with one guest in a small periodic cell. A guest is kept to its named sort of site, in the bulk too, though it may prefer another. In our tests on 6 cases at interfaces, twice the area moved the lowest segregation energy by 0.04 eV on average (8% of the mean size, and at most 0.11 eV), and the change in the work of separation by 0.07 eV on average (8% of the mean size, and at most 0.18 eV). Harder searches on other potentials found a form over 0.05 eV lower, in the bulk or at the interface, in none of 20 random cases, and on the faces in 4 of 20. None of those tests had a compound wire or SiO2. This sort missed its lab check, of the sign of a guest's effect on adhesion. With the guest in the lowest form that counted on either face, r²SCAN (in some cases r²SCAN+rVV10) had the right sign in 12 of 13 cases where it lowers a measured adhesion, and in 6 of 11 where it raises one (3 of 11 before we found values on oxides' faces unsound, and stopped counting them). With the guest kept on the wire's face those were 9 of 13 and 9 of 11. Most of the measurements are loose, and a bare face can be far more reactive than a real one."], "members": [{"member": "coincidence interface of Si-terminated NiSi2(111) with N-terminated TiN(111)", "note": "In r²SCAN, on the faces, the final single point has forces of up to 0.41 eV/Å, so the form may lie somewhat lower. The clean NiSi2 parts more easily within itself, so this isn't where the joint would break, and its own atoms may also gain by staying on the other face. So its faces are metastable, and the value of a guest that disturbs them is unsure by up to about 1.0 eV. The clean interface already has Si on a site of the crystal's Ni (1.7 Å from the plane) and Ni on a site of the crystal's Si (4.1 Å from the plane). Sites here are named by their atoms in the clean cell. So a guest or vacancy in such an atom's place is really on the other sublattice, and its binding includes that antisite's removal, while the other element in its place restores the crystal's order.", "r²SCAN": -1.48, "PBEsol": -1.06, "RPBE": -1.22}, {"member": "coincidence interface of Si-terminated NiSi2(111) with Ti-terminated TiN(111)", "note": "In r²SCAN, PBEsol and RPBE, on the faces, the cell without the guest is magnetic, and the guest can change its moments. The clean NiSi2 parts more easily within itself, so this isn't where the joint would break, and its own atoms may also gain by staying on the other face.", "r²SCAN": 0.19, "PBEsol": 0.35, "RPBE": 0.41}, {"member": "coincidence interface of Si-terminated NiSi2(111) with Ta-terminated WC-type TaN(0001)", "note": "In r²SCAN, on the faces, the cell without the guest is magnetic, which may be an artefact. The clean NiSi2 parts more easily within itself, so this isn't where the joint would break, and its own atoms may also gain by staying on the other face.", "r²SCAN": 0.37, "PBEsol": 0.52, "RPBE": 0.61}, {"member": "coincidence interface of Si-terminated NiSi2(111) with O-terminated α-quartz SiO2(0001)", "note": "The clean NiSi2 parts more easily within itself, so this isn't where the joint would break, and its own atoms may also gain by staying on the other face. The bare oxygen-rich face is far more reactive than a real one, and the lowest way of pairing its oxygens wasn't searched for. The clean interface already has Ni on a site of the crystal's Si (4.9 Å from the plane). Sites here are named by their atoms in the clean cell. So a guest or vacancy in such an atom's place is really on the other sublattice, and its binding includes that antisite's removal, while the other element in its place restores the crystal's order.", "r²SCAN": -1.4, "PBEsol": -1.28, "RPBE": -1.2}], "agreement": {"margin": 0.05, "all methods": {"on_each_member's_sign": {"agree": 4, "disagree": 0}, "on_each_pair's_order": {"agree": 5, "disagree": 1}}, "PBEsol against r²SCAN": {"on_each_member's_sign": {"agree": 4, "disagree": 0}, "on_each_pair's_order": {"agree": 5, "disagree": 1}, "mean_difference": 0.212, "mean_absolute_difference_as_percent_of_the_mean_size": 24.7, "mean_absolute_difference_in_changes_between_members_as_percent_of_their_mean_size": 12.7}, "RPBE against r²SCAN": {"on_each_member's_sign": {"agree": 4, "disagree": 0}, "on_each_pair's_order": {"agree": 5, "disagree": 0, "too_close_to_tell": 1}, "mean_difference": 0.23, "mean_absolute_difference_as_percent_of_the_mean_size": 26.7, "mean_absolute_difference_in_changes_between_members_as_percent_of_their_mean_size": 2.8}}}, {"quantity": "change in the ideal work of separation, in eV for each guest, when the interface is parted into two free faces, with the guest on the face of the other material", "methods_and_checks": ["r²SCAN relaxations, from a learned potential's search, with the other methods as single points on those structures, scaled to their own lattices. They're at 0 K, with one guest in a small periodic cell. A guest is kept to its named sort of site, in the bulk too, though it may prefer another. In our tests on 6 cases at interfaces, twice the area moved the lowest segregation energy by 0.04 eV on average (8% of the mean size, and at most 0.11 eV), and the change in the work of separation by 0.07 eV on average (8% of the mean size, and at most 0.18 eV). Harder searches on other potentials found a form over 0.05 eV lower, in the bulk or at the interface, in none of 20 random cases, and on the faces in 4 of 20. None of those tests had a compound wire or SiO2. This sort missed its lab check, of the sign of a guest's effect on adhesion. With the guest in the lowest form that counted on either face, r²SCAN (in some cases r²SCAN+rVV10) had the right sign in 12 of 13 cases where it lowers a measured adhesion, and in 6 of 11 where it raises one (3 of 11 before we found values on oxides' faces unsound, and stopped counting them). With the guest kept on the wire's face those were 9 of 13 and 9 of 11. Most of the measurements are loose, and a bare face can be far more reactive than a real one."], "members": [{"member": "coincidence interface of Si-terminated NiSi2(111) with N-terminated TiN(111)", "note": "In r²SCAN, on the faces, the final single point has forces of up to 0.41 eV/Å, so the form may lie somewhat lower. The clean NiSi2 parts more easily within itself, so this isn't where the joint would break, and its own atoms may also gain by staying on the other face. So its faces are metastable, and the value of a guest that disturbs them is unsure by up to about 1.0 eV. The clean interface already has Si on a site of the crystal's Ni (1.7 Å from the plane) and Ni on a site of the crystal's Si (4.1 Å from the plane). Sites here are named by their atoms in the clean cell. So a guest or vacancy in such an atom's place is really on the other sublattice, and its binding includes that antisite's removal, while the other element in its place restores the crystal's order.", "r²SCAN": -0.96, "PBEsol": -1.08, "RPBE": -0.69}, {"member": "coincidence interface of Si-terminated NiSi2(111) with Ti-terminated TiN(111)", "note": "In r²SCAN, PBEsol and RPBE, on the faces, the cell without the guest is magnetic, and the guest can change its moments. The clean NiSi2 parts more easily within itself, so this isn't where the joint would break, and its own atoms may also gain by staying on the other face.", "r²SCAN": 0.56, "PBEsol": 0.65, "RPBE": 0.66}, {"member": "coincidence interface of Si-terminated NiSi2(111) with Ta-terminated WC-type TaN(0001)", "note": "In r²SCAN, on the faces, the cell without the guest is magnetic, which may be an artefact. The clean NiSi2 parts more easily within itself, so this isn't where the joint would break, and its own atoms may also gain by staying on the other face.", "r²SCAN": 0.33, "PBEsol": 0.64, "RPBE": 0.51}], "agreement": {"margin": 0.05, "all methods": {"on_each_member's_sign": {"agree": 3, "disagree": 0}, "on_each_pair's_order": {"agree": 2, "disagree": 0, "too_close_to_tell": 1}}, "PBEsol against r²SCAN": {"on_each_member's_sign": {"agree": 3, "disagree": 0}, "on_each_pair's_order": {"agree": 2, "disagree": 0, "too_close_to_tell": 1}, "mean_difference": 0.0933, "mean_absolute_difference_as_percent_of_the_mean_size": 28.1, "mean_absolute_difference_in_changes_between_members_as_percent_of_their_mean_size": 28.3}, "RPBE against r²SCAN": {"on_each_member's_sign": {"agree": 3, "disagree": 0}, "on_each_pair's_order": {"agree": 3, "disagree": 0}, "mean_difference": 0.183, "mean_absolute_difference_as_percent_of_the_mean_size": 29.7, "mean_absolute_difference_in_changes_between_members_as_percent_of_their_mean_size": 11.2}}}]}